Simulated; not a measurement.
{"material": "amorphous SiO₂/largely crystalline HfO₂ with an oxide layer of 50% Gd and 50% Sc, at 3.6×10¹⁴ cations/cm²", "family": "thinner and thicker dipole layers between amorphous silica and largely crystalline hafnia", "design": {"dopant": "Gd", "codopant": "Sc", "share": 50, "cations": 4}, "added_cations_1e14_per_cm2": {"Gd": 1.81, "Sc": 1.81}, "method": "Learned potentials made this structure. NEP89 quenched the two films, and PET-MAD relaxed them, and then, with every mass set to 25 u, melted the middle of the stack at 5000 K, held it at 3200 K for 4.5 ps, cooled it to 1400 K in 9 ps and then to 100 K, and relaxed it. r²SCAN in VASP at 420 eV (PAW, Γ point, dipole correction) then relaxed it for up to 12 steps, towards 0.12 eV/Å. Atoms tagged 0 stayed where the potentials put them, and those tagged 2 moved as one body. A threshold shift is the vacuum step of a blank, which is the same stack with a layer of HfO₂, less this stack's. The learned potential is poor for open 4f shells, so it melted Y in place of Gd, and only the DFT relaxation tells the two apart. There Gd is trivalent, with its 4f electrons held in the core, so their levels are left out of the gap. Our DFT code has no PAW file of Eu, Gd or Yb with 4f in the core, so VASP calculated these cells. The undoped ones are our DFT code's. The blank's layer has as many cations as this one. What HSE06 adds to the blank is taken from a blank with eight. No cell was tested for whether bonds still join the silica to the hafnia.", "check_against_measurements": "At this dose the method failed its check. With La, Al and Y, mean shifts from the blank were 0.165 V off, where predicting no shift gives 0.166, though the three came out in the measured order. From the stack with no layer, which wasn't the check's zero, they were 0.05 V off. The measured values were interpolated or scaled from other doses, and the other elements and quantities are unchecked at this one. Measured with Gd alone, in other stacks: about −0.35 V from a cap of unknown dose, though +0.11 V without the gate's silicon overlayer (Caraveo-Frescas et al., Applied Physics Letters, 2012). Measured with Sc alone, in other stacks: −0.05 V for a whole film of its oxide, with fixed charge taken out (Adachi et al., ECS Transactions 11(4), 157, 2007).", "limits": "There is no silicon channel, gate metal or fixed charge, and the layer was put at the interface by hand. The potentials have no explicit long-range electrostatics. PET-MAD's energies favour large dipoles more than r²SCAN's do, so it probably exaggerates differences between layers. The slab's free faces can set its gap. The melt's height is fixed by an assumed volume for each oxide, which the added thickness mostly repeats.", "note": "This is one small glass. Its step scatters from glass to glass by 0.6 to 1.2 V, depending on the layer, so only the mean of many is a prediction. A state's shares are of its weight inside VASP's PAW spheres, and another division would give other shares.", "zero_of_the_shifts": "The blank only adds HfO₂ to HfO₂, which should shift nothing, yet its vacuum step lies 0.21 ± 0.05 V from that of the stack with no layer, for an unknown cause. So the zero of these shifts is unsure by about that much, and those from the blank were mostly more negative than the measured ones. This layer's mean shift is negative from the blank and positive from the stack with no layer, so the calculation doesn't show which way it moves a threshold.", "threshold_shift_of_all_cells_V": {"mean": -0.132, "standard_error": 0.083, "cells": 128, "mean_from_the_stack_with_no_layer": 0.081}, "r2SCAN": {"vacuum_step_hafnia_less_silica_eV": -1.023, "slab_gap_eV": 4.391, "highest_filled_state_shares": {"O": 0.9, "Si": 0.0, "Hf": 0.09, "Sc": 0.0, "Gd": 0.01}, "lowest_empty_state_shares": {"O": 0.16, "Si": 0.0, "Hf": 0.83, "Sc": 0.0, "Gd": 0.0}, "threshold_shift_V": -0.815, "largest_force_left_eV_per_angstrom": 0.216, "dopants": {"Gd": {"effective_coordination_number": 6.06, "oxygen_bond_angstrom": 2.327, "share_of_its_oxygens_on_Si": 0.38, "share_of_its_oxygens_on_Hf": 0.69}, "Sc": {"effective_coordination_number": 4.46, "oxygen_bond_angstrom": 2.048, "share_of_its_oxygens_on_Si": 0.6, "share_of_its_oxygens_on_Hf": 0.7}}, "Si_O_Si_bridges": 44, "oxygens_on_one_Si": 8, "O_O_bonds": 0}, "structure_from_the_learned_potentials": {"cell_angstrom": [10.5, 10.5, 28.0], "elements": "O Si Si O O Si Si O O Si O O O O O O Si Si O O O O O Si O O O O O Si O O Si Si Si O O O O O Si O Si O O Si O Si O O O O O O Si Si Si O Si O Si O O O O O Si Si Si O O O O O O O Hf O O Hf Hf O Hf O Hf O O Hf O O O Hf O O Hf O Hf O O Hf O O O O Hf O O O Hf Hf O O O Hf O Hf O Hf O O O Hf O Hf O Hf O O O Hf O O Hf O O Hf O Hf O O O Hf O O O Sc Gd O Gd O O Sc O O", "tags": "0111011010010010000011001111000001011000110100110100011000110100110110001221211212112121121222211112112222122112222121112112211212111221221121221111111111", "positions_angstrom": [[3.617, 1.126, 7.549], [10.11, 2.022, 11.728], [7.234, 1.989, 11.155], [7.689, 0.839, 10.106], [2.63, 7.328, 5.722], [6.891, 5.688, 11.817], [2.517, 2.57, 11.641], [6.095, 4.151, 5.96], [8.811, 7.762, 10.919], [1.507, 3.139, 6.345], [9.418, 0.23, 6.176], [10.034, 7.558, 13.218], [2.141, 4.634, 6.106], [0.182, 6.115, 6.168], [6.165, 2.91, 10.338], [10.441, 2.784, 6.013], [6.279, 2.517, 6.15], [1.749, 6.162, 6.498], [7.219, 9.412, 7.028], [8.988, 1.961, 8.099], [2.763, 1.455, 12.775], [10.039, 1.094, 13.059], [2.459, 2.173, 5.448], [8.832, 9.543, 7.129], [6.163, 4.483, 12.606], [1.879, 8.219, 10.155], [8.102, 5.288, 10.812], [2.212, 6.975, 12.463], [9.32, 8.074, 6.733], [2.61, 7.685, 8.818], [4.846, 8.746, 6.489], [6.202, 2.205, 7.749], [6.778, 5.261, 6.95], [8.563, 7.968, 12.524], [9.443, 6.507, 7.104], [10.282, 1.169, 10.344], [6.58, 1.316, 12.469], [1.699, 2.822, 7.94], [9.465, 6.393, 8.736], [7.808, 2.2, 5.698], [0.63, 6.438, 12.649], [4.186, 8.492, 11.222], [3.26, 8.761, 6.266], [0.112, 5.905, 11.211], [5.09, 1.649, 5.433], [9.194, 1.832, 6.474], [2.828, 1.915, 10.157], [2.571, 8.408, 11.615], [9.324, 9.931, 8.628], [8.634, 2.74, 11.606], [3.969, 6.852, 9.132], [2.619, 8.9, 7.744], [6.53, 4.688, 8.45], [1.916, 9.462, 12.568], [4.697, 4.018, 13.239], [3.077, 2.262, 8.576], [6.088, 8.315, 7.395], [6.265, 6.781, 6.905], [9.275, 6.318, 10.33], [0.931, 2.998, 11.748], [3.602, 1.123, 5.918], [3.561, 3.798, 12.043], [8.343, 5.433, 6.605], [1.749, 6.509, 8.106], [8.072, 9.406, 12.853], [0.838, 5.617, 14.025], [5.746, 3.326, 8.827], [9.09, 0.864, 9.301], [5.04, 7.587, 10.115], [5.972, 8.356, 9.028], [3.092, 10.142, 5.416], [4.138, 3.494, 8.676], [3.413, 10.457, 14.759], [0.308, 7.893, 20.561], [0.357, 9.644, 22.516], [10.212, 7.945, 17.197], [1.723, 9.643, 21.041], [4.439, 7.742, 14.892], [6.744, 6.2, 19.003], [6.972, 2.636, 21.059], [1.698, 7.893, 17.959], [5.561, 0.891, 20.571], [7.968, 0.566, 14.059], [4.485, 2.872, 18.219], [9.564, 4.387, 22.151], [1.728, 7.221, 15.993], [8.416, 9.64, 22.581], [0.696, 4.256, 18.181], [4.362, 5.228, 14.261], [8.083, 4.386, 20.773], [4.896, 6.009, 17.336], [6.972, 6.137, 21.059], [3.159, 9.641, 22.575], [8.418, 6.14, 22.581], [1.723, 2.642, 21.038], [6.378, 9.61, 18.943], [5.463, 7.757, 18.48], [4.264, 0.534, 17.247], [8.337, 7.134, 15.596], [6.975, 9.638, 21.055], [1.5, 9.681, 18.888], [6.391, 8.333, 16.733], [5.602, 2.636, 22.532], [5.556, 4.386, 20.573], [1.722, 6.143, 21.041], [2.838, 7.893, 20.757], [9.798, 2.618, 17.976], [8.086, 7.888, 20.768], [9.562, 7.889, 22.151], [5.751, 4.478, 18.357], [9.947, 5.015, 16.836], [5.558, 7.882, 20.572], [8.416, 2.636, 22.584], [9.564, 0.89, 22.15], [5.603, 6.134, 22.532], [4.685, 9.48, 15.891], [0.306, 4.391, 20.559], [5.8, 1.04, 18.438], [9.146, 9.994, 15.308], [7.492, 6.737, 12.946], [0.359, 2.642, 22.517], [2.846, 2.148, 17.259], [6.959, 2.752, 18.896], [4.305, 4.39, 22.153], [5.601, 9.638, 22.522], [10.214, 6.527, 15.674], [3.706, 8.404, 17.678], [2.84, 0.89, 20.755], [8.38, 2.29, 14.978], [4.305, 7.889, 22.153], [1.563, 6.084, 18.826], [1.32, 0.913, 16.605], [0.229, 0.75, 18.392], [2.836, 4.395, 20.757], [0.358, 6.14, 22.517], [8.459, 8.994, 16.809], [0.311, 0.896, 20.559], [4.306, 0.889, 22.152], [6.074, 10.402, 14.689], [1.697, 2.441, 18.893], [8.089, 0.889, 20.764], [8.105, 2.724, 16.843], [3.16, 2.641, 22.568], [3.159, 6.143, 22.572], [4.846, 2.714, 14.154], [4.706, 0.93, 13.479], [6.19, 6.307, 15.514], [6.881, 4.34, 16.67], [1.329, 0.286, 14.157], [9.165, 10.167, 18.227], [7.124, 0.993, 16.983], [2.921, 6.544, 14.535], [5.79, 6.48, 10.964], [2.052, 3.881, 16.781]]}, "structure_after_r2SCAN": {"cell_angstrom": [10.5, 10.5, 28.0], "elements": "O Si Si O O Si Si O O Si O O O O O O Si Si O O O O O Si O O O O O Si O O Si Si Si O O O O O Si O Si O O Si O Si O O O O O O Si Si Si O Si O Si O O O O O Si Si Si O O O O O O O Hf O O Hf Hf O Hf O Hf O O Hf O O O Hf O O Hf O Hf O O Hf O O O O Hf O O O Hf Hf O O O Hf O Hf O Hf O O O Hf O Hf O Hf O O O Hf O O Hf O O Hf O Hf O O O Hf O O O Sc Gd O Gd O O Sc O O", "tags": "0111011010010010000011001111000001011000110100110100011000110100110110001221211212112121121222211112112222122112222121112112211212111221221121221111111111", "positions_angstrom": [[3.617, 1.126, 7.549], [10.231, 2.052, 11.635], [7.364, 2.083, 11.157], [7.787, 0.855, 10.18], [2.63, 7.328, 5.722], [6.946, 5.678, 11.797], [2.628, 2.549, 11.633], [6.095, 4.151, 5.96], [8.922, 7.786, 10.936], [1.507, 3.139, 6.345], [9.418, 0.23, 6.176], [10.198, 7.511, 13.165], [2.141, 4.634, 6.106], [0.182, 6.115, 6.168], [6.228, 2.914, 10.321], [10.441, 2.784, 6.013], [6.279, 2.517, 6.15], [1.749, 6.162, 6.498], [7.219, 9.412, 7.028], [8.988, 1.961, 8.099], [2.881, 1.416, 12.726], [10.136, 1.019, 12.868], [2.459, 2.173, 5.448], [8.832, 9.543, 7.129], [6.283, 4.435, 12.606], [1.873, 8.246, 10.127], [8.137, 5.319, 10.774], [2.361, 6.937, 12.32], [9.32, 8.074, 6.733], [2.61, 7.685, 8.818], [4.846, 8.746, 6.489], [6.202, 2.205, 7.749], [6.778, 5.261, 6.95], [8.709, 8.01, 12.546], [9.443, 6.507, 7.104], [10.407, 1.238, 10.225], [6.765, 1.52, 12.541], [1.699, 2.822, 7.94], [9.465, 6.393, 8.736], [7.808, 2.2, 5.698], [0.79, 6.394, 12.566], [4.227, 8.544, 11.162], [3.26, 8.761, 6.266], [0.186, 5.864, 11.159], [5.09, 1.649, 5.433], [9.194, 1.832, 6.474], [2.891, 1.895, 10.147], [2.625, 8.42, 11.554], [9.324, 9.931, 8.628], [8.791, 2.838, 11.488], [3.969, 6.852, 9.132], [2.619, 8.9, 7.744], [6.53, 4.688, 8.45], [1.939, 9.415, 12.523], [4.812, 3.981, 13.294], [3.077, 2.262, 8.576], [6.088, 8.315, 7.395], [6.265, 6.781, 6.905], [9.337, 6.331, 10.328], [1.06, 3.023, 11.733], [3.602, 1.123, 5.918], [3.729, 3.725, 12.066], [8.343, 5.433, 6.605], [1.749, 6.509, 8.106], [8.206, 9.418, 12.975], [1.066, 5.613, 13.945], [5.746, 3.326, 8.827], [9.143, 0.872, 9.299], [5.057, 7.576, 10.112], [5.972, 8.356, 9.028], [3.092, 10.142, 5.416], [4.138, 3.494, 8.676], [3.619, 10.358, 14.531], [1.159, 8.073, 20.031], [1.208, 9.824, 21.986], [10.53, 7.962, 17.157], [2.574, 9.822, 20.511], [4.756, 7.77, 14.564], [7.468, 6.387, 18.485], [7.823, 2.816, 20.53], [2.066, 8.061, 17.686], [6.411, 1.07, 20.041], [8.235, 0.69, 14.159], [5.237, 3.022, 17.628], [10.414, 4.567, 21.622], [1.965, 7.574, 15.681], [9.266, 9.82, 22.051], [1.404, 4.388, 17.749], [4.582, 5.262, 14.212], [8.934, 4.566, 20.243], [5.385, 6.093, 17.102], [7.822, 6.317, 20.529], [4.009, 9.82, 22.046], [9.268, 6.32, 22.051], [2.573, 2.822, 20.509], [7.328, 9.767, 18.36], [5.98, 7.815, 18.06], [4.874, 0.654, 16.93], [8.698, 7.316, 15.436], [7.826, 9.818, 20.525], [2.226, 9.897, 18.42], [6.73, 8.462, 16.348], [6.452, 2.816, 22.002], [6.407, 4.565, 20.043], [2.572, 6.322, 20.511], [3.689, 8.073, 20.227], [10.521, 2.784, 17.62], [8.937, 8.068, 20.238], [10.413, 8.069, 21.621], [6.45, 4.628, 17.918], [10.381, 5.048, 16.572], [6.408, 8.061, 20.043], [9.267, 2.816, 22.055], [10.415, 1.069, 21.62], [6.453, 6.314, 22.002], [4.928, 9.474, 15.646], [1.157, 4.571, 20.03], [6.522, 1.206, 17.882], [9.594, 10.063, 15.168], [7.61, 6.734, 12.911], [1.21, 2.822, 21.987], [3.641, 2.452, 16.515], [7.715, 2.9, 18.369], [5.156, 4.57, 21.624], [6.452, 9.818, 21.992], [10.51, 6.681, 15.512], [4.172, 8.447, 17.365], [3.691, 1.07, 20.225], [9.042, 2.523, 14.623], [5.156, 8.069, 21.624], [2.28, 6.209, 18.371], [1.994, 1.238, 16.159], [1.017, 1.015, 17.944], [3.687, 4.574, 20.227], [1.209, 6.32, 21.988], [8.891, 9.161, 16.787], [1.162, 1.076, 20.029], [5.157, 1.069, 21.622], [6.262, 10.515, 14.532], [2.522, 2.679, 18.352], [8.94, 1.068, 20.235], [8.872, 3.09, 16.44], [4.01, 2.821, 22.038], [4.01, 6.323, 22.043], [4.756, 2.717, 14.355], [4.869, 0.927, 13.362], [6.6, 6.463, 15.128], [7.496, 4.549, 16.206], [1.396, 0.246, 14.11], [9.942, 10.432, 17.846], [7.795, 1.243, 16.354], [3.182, 6.618, 14.376], [5.814, 6.497, 11.003], [2.679, 4.166, 16.26]]}, "run_times": ["melt and quench of 2 cells with the learned potential PET-MAD, 64 runs (154 atoms): 2,725 to 5,747 s each on 4 vCPUs (AMD EPYC, Intel Xeon).", "r²SCAN relaxation in VASP, 128 runs (154 atoms): 889 to 4,118 s each on 16 vCPUs (AMD EPYC, Intel Xeon).", "HSE06 single point in VASP, 4 runs (154 atoms): 1,072 to 1,148 s each on 16 vCPUs (AMD EPYC, Intel Xeon)."]}